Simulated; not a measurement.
{"formula": "CsSrBr2Cl", "space_group": "P4/mbm", "property": "relaxed structure and formation energy", "method": {"name": "r²SCAN+rVV10", "program": "dft"}, "notes": ["A learned potential took the relaxation's first steps, and DFT finished it. No distortion of lower symmetry was looked for, except any that an order of spins or orbitals brings, so the crystal may be unstable against one.", "The hull is built from a list of measured and predicted phases of these elements, in the same method. Most of those were relaxed by a learned potential and then loosely by DFT, which in a few left the potential's cell as it was.", "The formation energy is relative to bcc Cs, fcc Sr (ferromagnetic in r²SCAN+rVV10, unlike the real metal; the moments lower that metal by about 8 meV per Sr atom), solid Br₂ and Cl₂ molecules.", "Our list of phases has no other structure of this formula, so none was compared.", "The gap of a halide in r²SCAN+rVV10 is typically 25 to 35% too narrow, by our tests."], "values": {"formation_energy_eV_per_atom": -2.406, "energy_above_hull_meV_per_atom": 46, "cohesive_energy_eV_per_atom": 3.81, "band_gap_eV": 5.27, "gap_is_direct": false, "least_direct_gap_eV": 5.32, "density_g_per_cm3": 3.56, "volume_Å3_per_atom": 38.83, "magnetic_order": "none", "dimensions_of_bonding": 3, "is_polar": false, "nearest_neighbours_Å": {"Sr–Cl": 2.84, "Sr–Br": 2.99, "Cs–Br": 3.66}, "neighbours": {"Cs": "4 Br at 3.66 Å and 4 Cl at 4.13 Å [distorted CsBr₄Cl₄ cube]", "Sr": "2 Cl at 2.84 Å and 4 Br at 2.99 Å [SrCl₂Br₄ octahedron]", "Br": "2 Sr at 2.99 Å (156° apart) and 2 Cs at 3.66 Å", "Cl": "2 Sr at 2.84 Å (180° apart) and 4 Cs at 4.13 Å"}, "lowest_mixture_of_other_formulas": [{"formula": "SrBrCl", "space_group": "Pnma", "share_of_atoms": 0.6, "formation_energy_eV_per_atom": -2.713, "structure_is_from": "our own calculations"}, {"formula": "CsBr", "space_group": "Pm-3m", "share_of_atoms": 0.4, "formation_energy_eV_per_atom": -2.06, "structure_is_from": "the Materials Project"}], "energy_above_that_mixture_meV_per_atom": 46}, "structure": {"cell": {"a": 8.263, "c": 5.687}, "sites": [["Cs", "2c", 0, 0.5, 0.5], ["Sr", "2a", 0, 0, 0], ["Br", "4g", 0.1968, 0.6968, 0], ["Cl", "2b", 0, 0, 0.5]], "relaxed_in": "r²SCAN+rVV10", "before_relaxation": {"source": "a calculated one, made by putting other elements into a structure from the Materials Project or the Crystallography Open Database and relaxing it with the learned potential PET-OMat", "space_group": "P4/mbm", "cell": {"a": 8.483, "c": 5.752}, "sites": [["Cs", "2c", 0, 0.5, 0.5], ["Sr", "2a", 0, 0, 0], ["Br", "4g", 0.2001, 0.7001, 0], ["Cl", "2b", 0, 0, 0.5]]}}, "notes_on_the_results": {"notes": ["Through its 4 Br and 2 Cl, Sr shares corners with 6 Sr (Sr–Cl/Br–Sr 156 to 180°). That count leaves out Cs.", "No moments survive from a start with parallel spins.", "The band gap is indirect, from Z to Γ. The least direct gap lies at Γ."], "on_the_method": {"known_error": "On compounds with a large volume per atom in our tests, it missed measured formation enthalpies by 0.06 eV per atom and volumes by 1.7% on average. Its competing phases and elements may have used any of our builds. Put on one zero, their energies agreed within 0.13 meV per atom in nine of ten, but about one magnetic run in fifty ended in another state."}}, "run_times": {"relaxation_and_ground_state": ["The learned potential PET-MAD, first guess at the structure, which DFT may not use (10 atoms): 11 s on 4 vCPUs (Intel Xeon).", "r²SCAN+rVV10 single point (10 atoms, 24 k-points, spin-polarised): 12 s on 4 vCPUs (Intel Xeon 6975P-C).", "r²SCAN+rVV10 relaxation, 2 runs (10 atoms): 12 s (24 k-points, 5 steps) and 15 s (175 k-points, 2 steps) on 4 vCPUs (Intel Xeon 6975P-C).", "r²SCAN+rVV10 single point with band energies, 2 runs (10 atoms, 24 k-points): 9 s (bands at 6 k-points) and 13 s (bands at 25 k-points) on 4 vCPUs (Intel Xeon 6975P-C).", "Together these used 4.8 vCPU-minutes."]}}